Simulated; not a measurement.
{"formula": "Hg3SnTe2Cl6", "space_group": "C2/m", "property": "band gap", "method": {"name": "HSE06, without phonons or spin–orbit coupling, but for the values that name the coupling", "program": "dft", "known_error": "In our tests on 150 semiconductors to which it gave 1 to 4 eV, HSE06 missed the measured gap by 0.3 eV on average, and was up to about 1 eV too narrow in ionic ones."}, "notes": ["HSE06's band edges were sought on its k-mesh, at points where the ground state's bands lie at or near their edges, and where its own levels pointed to a narrower gap. So a place that symmetry doesn't fix is usually taken from those bands, and is only rough.", "The change that spin–orbit coupling makes to the gap is from HSE06 made self-consistent with it.", "Coordinates of k are in the reciprocal axes of the conventional cell."], "structure": {"cell": {"a": 16.414, "b": 7.616, "c": 6.308, "beta": 117.09}, "sites": [["Hg", "2a", 0, 0, 0], ["Hg", "4e", 0.25, 0.25, 0], ["Sn", "2d", 0, 0.5, 0.5], ["Te", "4i", 0.1857, 0, 0.1879], ["Cl", "4i", 0.4079, 0, 0.0651], ["Cl", "8j", 0.0956, 0.2677, 0.4629]], "relaxed_in": "r²SCAN+rVV10", "starting_structure": "a calculated one from the Alexandria database"}, "values": {"band_gap_eV": 2.66, "gap_type": "indirect", "valence_top_at": "near k = (0, 0.61, 0)", "conduction_bottom_at": "Γ", "least_direct_gap_eV": 2.92, "least_direct_gap_at": "Γ", "band_gap_with_spin_orbit_eV": 2.66, "least_direct_gap_with_spin_orbit_eV": 2.83}, "ground_state": {"method": "r²SCAN+rVV10", "program": "dft", "energy_above_hull_meV_per_atom": 0, "band_gap_eV": 2.14, "band_gap_with_spin_orbit_eV": 2.14, "magnetic_order": "none"}, "run_times": {"this_property": ["HSE06 single point with band energies, 2 runs (12 atoms): 12 s (12 k-points, bands at 1 k-point) and 38 s (30 k-points, bands at 8 k-points) on 16 vCPUs (Intel Xeon).", "HSE06+SOC single point with band energies (12 atoms, 12 k-points, bands at 1 k-point): 82 s on 16 vCPUs (Intel Xeon).", "Together these used 35 vCPU-minutes."]}}